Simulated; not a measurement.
{"material": "amorphous Mo₆₂B₂₈Si₁₀", "nominal_atomic_percent": {"B": 28.0, "Mo": 62.0, "Si": 10.0}, "how_its_cells_were_made": "The learned potential PET-MAD-S 1.6 cooled 6 melts of about 100 atoms (starting temperature 3600 to 3900 K) at 99 to 110 K/ps, with its pressure corrected to DFT's, to 45% of their starting temperature, and then to 300 K in a few ps. VASP, in r²SCAN at one k-point, without spin, then relaxed each glass's atoms and volume at 0 K. So fast a quench leaves more disorder than a real glass has, and the composition may really crystallise or unmix.", "cell": "Number 3 of 6. One cell's values scatter about the glass's.", "atoms_in_the_cell": {"B": 28, "Mo": 62, "Si": 10}, "structure": {"method": "A learned potential's quench, relaxed in r²SCAN by VASP.", "cubic_cell_side_angstrom": 10.876, "positions_angstrom": {"B": [[6.22, 8.0, 1.0], [2.88, 8.4, 6.52], [5.4, 2.75, 1.7], [9.75, 3.07, 0.85], [5.94, 7.4, 4.38], [6.94, 4.21, 5.46], [2.89, 8.25, 10.16], [10.11, 1.8, 9.73], [4.35, 9.64, 6.44], [6.17, 4.97, 6.82], [9.57, 4.3, 2.19], [7.83, 10.01, 3.76], [6.77, 0.01, 10.19], [3.84, 5.67, 2.85], [0.39, 9.71, 4.54], [6.7, 1.59, 1.73], [8.7, 5.62, 9.17], [3.48, 9.53, 1.87], [0.58, 5.77, 9.38], [3.99, 6.08, 8.32], [1.06, 2.69, 4.09], [9.68, 0.05, 7.07], [1.21, 8.9, 9.62], [2.19, 6.78, 2.94], [7.9, 0.83, 2.97], [3.32, 10.03, 3.49], [10.16, 4.69, 8.69], [6.44, 0.18, 3.77]], "Mo": [[10.25, 2.43, 7.54], [9.31, 9.01, 5.28], [10.74, 4.18, 5.12], [4.54, 0.66, 2.01], [7.42, 6.8, 5.88], [0.68, 3.5, 10.06], [10.02, 6.72, 7.24], [2.14, 2.29, 5.88], [0.75, 3.51, 2.15], [3.69, 7.81, 4.37], [7.59, 8.91, 10.16], [2.25, 4.97, 4.36], [5.09, 7.37, 9.74], [1.85, 0.94, 3.09], [9.82, 10.42, 2.86], [1.5, 8.91, 2.76], [1.19, 7.21, 0.43], [4.03, 4.24, 7.17], [5.04, 7.39, 7.01], [3.18, 9.64, 8.4], [6.04, 6.12, 2.47], [6.53, 2.5, 3.8], [8.58, 1.08, 0.47], [0.06, 6.11, 2.75], [2.83, 2.42, 0.54], [6.63, 2.52, 7.11], [7.12, 10.22, 1.53], [1.53, 1.39, 8.8], [1.21, 4.54, 7.41], [4.91, 9.66, 10.86], [8.14, 0.85, 8.64], [3.75, 7.41, 1.28], [1.88, 7.25, 8.3], [2.22, 10.3, 0.24], [4.55, 0.5, 4.75], [10.76, 0.92, 5.34], [6.38, 9.3, 5.45], [8.48, 4.67, 7.11], [6.03, 4.78, 9.05], [7.52, 3.73, 1.27], [4.84, 4.63, 0.73], [9.92, 5.26, 0.22], [7.86, 0.59, 5.71], [5.94, 2.0, 10.4], [9.6, 2.2, 3.17], [3.58, 3.17, 3.04], [8.1, 4.87, 3.73], [0.33, 1.21, 0.78], [10.01, 7.73, 9.6], [7.95, 7.83, 3.17], [0.49, 9.33, 7.18], [5.12, 5.33, 4.81], [2.91, 5.3, 9.91], [5.42, 9.04, 2.9], [7.49, 6.26, 0.1], [10.43, 10.52, 9.26], [5.86, 10.35, 8.17], [4.08, 1.25, 7.32], [8.4, 9.15, 7.59], [8.45, 3.37, 9.61], [1.03, 7.45, 5.25], [2.32, 10.28, 5.53]], "Si": [[3.93, 3.09, 9.26], [3.84, 0.77, 9.8], [9.47, 7.63, 1.25], [4.58, 2.88, 5.3], [9.6, 6.55, 4.76], [2.36, 5.12, 1.47], [2.95, 6.26, 6.31], [8.64, 2.89, 5.39], [10.73, 9.53, 0.67], [7.37, 7.03, 8.42]]}}, "density": {"method": "The volume that VASP's r²SCAN gave after the learned potential's quench.", "known_error": "Against 31 measured amorphous metals it was 3% high on average, and its root-mean-square error in a change was 9%.", "g_per_cm3": 8.43}, "resistivity": {"method": "Calculated by the Kubo–Greenwood formula, in r²SCAN without spin, by our plane-wave PAW DFT code, at 500 eV on a shifted 3×3×3 mesh. The formula's delta function is broadened to a half-width of 0.1 eV at 1/e of its height. The conductivity is averaged over the axes. The structure is VASP's relaxed one, with no thermal motion, so the temperature enters only by the Fermi function. Spin–orbit coupling, localisation beyond the cell, and a real sample's impurities, voids and surfaces are left out.", "known_error": "It narrowly missed our bar on 93 measured amorphous metals with under 40% of Mn, Fe and Co. It was about 10% low on average, and the root-mean-square error of the logarithm was 26% (32% among films), against 53% for one constant. By a split made afterwards, the 71 that are based on transition metals give 21% against 28%, with 83% of clearly different pairs in the right order, where our bar is 85%. All ten that measure over 300 µΩ cm came out at 0.4 to 0.7 of that. Only one of the 93 held nitrogen, and none was a boride or phosphide of an early transition metal.", "at_300_k_microohm_cm": 174.0, "at_other_broadenings_microohm_cm": {"0.05 eV": 190.0, "0.2 eV": 155.0, "0.4 eV": 144.0}, "notes_on_the_results": {"cautions": ["Among the checked alloys that were calculated at 100 to 200 µΩ cm, one constant did as well as this method (22%), so a small difference from another such alloy may not be real."]}}, "density_of_states": {"method": "Our sums over the same levels, in r²SCAN without spin, by our plane-wave PAW DFT code, each broadened by exp(−x²/s²) with s = 0.15 eV, and counting both spins.", "known_error": "It wasn't checked against measurements. A measured Sommerfeld coefficient is larger than the bare one, by the electrons' coupling to vibrations and spins.", "at_the_fermi_level_per_ev_and_atom": 0.48}, "run_times": ["r²SCAN ground state and Kubo–Greenwood sums in our DFT code (100 atoms): 133 s on 16 vCPUs (AMD EPYC)."]}